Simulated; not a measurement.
{"formula": "CaScAlSiO6", "space_group": "P2_1/c", "property": "relaxed structure and formation energy", "method": {"name": "r²SCAN", "program": "dft", "known_error": "On oxides and halides in our tests, it missed measured formation enthalpies by 0.07 eV per atom and volumes by 1% on average. Its competing phases and elements may have used any of our builds. Put on one zero, their energies agreed within 0.13 meV per atom in nine of ten, but about one magnetic run in fifty ended in another state."}, "notes": ["A learned potential took the relaxation's first steps, and DFT finished it. No distortion of lower symmetry was looked for, except any that an order of spins or orbitals brings, so the crystal may be unstable against one.", "The hull is built from a list of measured and predicted phases of these elements, in the same method. Most of those were relaxed by a learned potential and then loosely by DFT, which in a few left the potential's cell as it was.", "In our tests the cohesive energies of 22 transition metals missed by 0.4 eV per atom on average, and a compound carries its elements' errors in proportion.", "A label such as O1 counts that element's sites, in the structure's order.", "The relaxed crystal is itself among the listed phases, one from the Materials Project.", "The gap in r²SCAN is typically 20 to 30% too narrow, by our tests."], "values": {"formation_energy_eV_per_atom": -3.447, "energy_above_hull_meV_per_atom": 11, "cohesive_energy_eV_per_atom": 6.59, "band_gap_eV": 5.56, "gap_is_direct": false, "least_direct_gap_eV": 5.65, "density_g_per_cm3": 3.35, "volume_Å3_per_atom": 11.7, "magnetic_order": "none", "dimensions_of_bonding": 3, "is_polar": false, "nearest_neighbours_Å": {"Si–O": 1.61, "Al–O": 1.72, "Sc–O": 1.97, "Ca–O": 2.33}, "neighbours": {"Ca": "8 O at 2.33 to 2.70 Å", "Sc": "6 O at 1.97 to 2.28 Å [ScO₆ octahedron, uneven bonds, angles 80 to 97°]", "Al": "4 O at 1.72 to 1.79 Å [AlO₄ tetrahedron, angles 102 to 117°]", "Si": "4 O (1 at 1.61, 2 at 1.64 and 1 at 1.65 Å) [SiO₄ tetrahedron, angles 104 to 115°]", "O1": "1 Si at 1.64 Å, 2 Sc at 2.16 and 2.28 Å and 1 Ca at 2.46 Å", "O2": "1 Si at 1.61 Å, 1 Sc at 2.08 Å (Si–O–Sc 139°) and 1 Ca at 2.43 Å", "O3 and O4": "1 Si at 1.64 to 1.65 Å, 1 Al at 1.77 to 1.79 Å (Si–O–Al 135 to 138°) and 2 Ca at 2.55 to 2.70 Å", "O5": "1 Al at 1.74 Å, 2 Sc at 2.08 and 2.13 Å and 1 Ca at 2.40 Å", "O6": "1 Al at 1.72 Å, 1 Sc at 1.97 Å (Al–O–Sc 142°) and 1 Ca at 2.33 Å"}, "shortest_distances_of_other_pairs_Å": {"Ca–Al": 3.13, "Ca–Si": 3.13, "Sc–Sc": 3.16, "Al–Si": 3.18, "Ca–Sc": 3.3, "Sc–Al": 3.31, "Sc–Si": 3.36}, "lowest_mixture_of_other_formulas": [{"formula": "Ca3Sc2Si3O12", "space_group": "Ia-3d", "share_of_atoms": 0.667, "formation_energy_eV_per_atom": -3.463, "structure_is_from": "the Materials Project"}, {"formula": "Al2O3", "space_group": "R-3c", "share_of_atoms": 0.222, "formation_energy_eV_per_atom": -3.308, "structure_is_from": "the Materials Project"}, {"formula": "Sc3AlO6", "space_group": "R-3", "share_of_atoms": 0.111, "formation_energy_eV_per_atom": -3.721, "structure_is_from": "Alexandria"}], "energy_above_that_mixture_meV_per_atom": 11}, "structure": {"cell": {"a": 5.457, "b": 8.997, "c": 9.921, "beta": 106.01}, "sites": [["Ca", "4e", 0.2492, 0.1887, 0.4976], ["Sc", "4e", 0.2593, 0.5965, 0.5013], ["Al", "4e", 0.4447, 0.5895, 0.2109], ["Si", "4e", 0.0592, 0.5939, 0.7925], ["O", "4e", 0.0177, 0.0916, 0.8792], ["O", "4e", 0.0342, 0.7457, 0.3604], ["O", "4e", 0.1334, 0.5141, 0.1487], ["O", "4e", 0.3483, 0.5271, 0.8552], ["O", "4e", 0.4645, 0.0909, 0.1066], ["O", "4e", 0.4666, 0.7447, 0.6287]], "relaxed_in": "r²SCAN", "before_relaxation": {"source": "a calculated one from the Materials Project", "space_group": "P2_1/c", "cell": {"a": 5.512, "b": 9.084, "c": 10.022, "beta": 105.89}, "sites": [["Ca", "4e", 0.2486, 0.1894, 0.4969], ["Sc", "4e", 0.2606, 0.5975, 0.5023], ["Al", "4e", 0.4448, 0.5901, 0.2115], ["Si", "4e", 0.0594, 0.5928, 0.7929], ["O", "4e", 0.0168, 0.0917, 0.8786], ["O", "4e", 0.0363, 0.7479, 0.3633], ["O", "4e", 0.1336, 0.5157, 0.1492], ["O", "4e", 0.348, 0.5255, 0.855], ["O", "4e", 0.4649, 0.091, 0.1062], ["O", "4e", 0.4678, 0.7443, 0.6292]]}}, "notes_on_the_results": {"notes": ["Through its 8 O, Ca shares edges with 2 Ca, 3 Sc, 2 Al and 2 Si, and corners with 2 Al and 2 Si. Through its 6 O, Sc shares edges with 3 Ca and 2 Sc, and corners with 3 Al and 3 Si. Through its 4 O, Al shares edges with 2 Ca, and corners with 2 Ca, 3 Sc and 2 Si. Through its 4 O, Si shares edges with 2 Ca, and corners with 2 Ca, 3 Sc and 2 Al.", "The formation energy is relative to fcc Ca, hcp Sc (ferromagnetic in r²SCAN, unlike the real metal; the moments lower that metal by about 40 meV per Sc atom), fcc Al, diamond Si and O₂ molecules.", "Another structure of this formula, one from the Materials Project in space group C2, lies 2 meV per atom above the crystal, which counts as a tie, and has nearly the same volume.", "No moments survive from a start with parallel spins.", "The band gap is indirect, from Γ to a point near k = (0.45, 0, −0.45). The least direct gap lies at a point near k = (0.43, 0, −0.58). Here k is in the reciprocal axes of the conventional cell."]}, "run_times": {"relaxation_and_ground_state": ["The learned potential PET-MAD, first guess at the structure, which DFT may not use (40 atoms): 26 s on 4 vCPUs (Intel Xeon).", "r²SCAN single point, 2 runs (40 atoms): 13 s (24 k-points, spin-polarised) and 14 s (84 k-points) on 16 vCPUs.", "r²SCAN relaxation (40 atoms, 24 k-points, 5 steps): 26 s on 16 vCPUs (AMD EPYC).", "r²SCAN single point with band energies, 2 runs (40 atoms, 24 k-points): 75 s (bands at 25 k-points) and 2.0 min (bands at 81 k-points) on 4 vCPUs (Intel Xeon Platinum 8488C).", "r²SCAN single point with band energies (40 atoms, 24 k-points, bands at 40 k-points): 25 s on 16 vCPUs (AMD EPYC).", "Together these used 36 vCPU-minutes."]}}